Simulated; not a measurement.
{"formula": "BeO", "space_group": "P6_3mc", "property": "the elastic constants, and the bulk, shear and Young's moduli", "method": {"name": "small strains, starting from the crystal as relaxed in BLYP", "program": "our DFT code", "run_in": "BLYP", "as_run": ["Our DFT code strained the relaxed crystal, in BLYP."], "in_general": "The cell is strained slightly along each independent direction, its atoms are relaxed, and the elastic constants are read from the stresses, in the ground state's own method and magnetic order. The moduli are Hill's means for a dense polycrystal at 0 K. They say how a perfect crystal gives at first, and nothing of when it yields or breaks. Our DFT code, VASP or ABINIT gives the forces and stresses, and our own scripts fit the constants to them. Outside our DFT code they also relax the atoms, and they correct VASP's stress for its cutoff."}, "notes": ["Our DFT code strained the relaxed crystal, in BLYP."], "structure": {"cell": {"a": 2.725, "c": 4.429}, "sites": [["Be", "2b", "1/3", "2/3", 0], ["O", "2b", "1/3", "2/3", 0.3778]], "relaxed_in": "BLYP", "starting_structure": "a measured one from the Crystallography Open Database"}, "values": {"bulk_modulus_in_GPa": 204, "shear_modulus_in_GPa": 157, "Young's_modulus_in_GPa": 375}, "notes_on_the_results": {"notes": ["Elastic constants in GPa (atoms relaxed under strains of about 1%, x along a and y in the plane of a and b): C₁₁ = 427, C₁₂ = 108, C₁₃ = 76.5, C₃₃ = 457, C₄₄ = 141.", "A polycrystal, by Hill's mean: bulk modulus 204 GPa, shear modulus 157 GPa, Young's modulus 375 GPa, Poisson's ratio 0.19."]}, "run_times": {"this_calculation": ["Our DFT code, BLYP relaxation in a fixed cell for the elastic constants, 4 runs (4 atoms, 847 k-points): from 2 s (3 steps) to 9 s (4 steps) on 4 vCPUs (Intel Xeon), summing to 21 s."]}}